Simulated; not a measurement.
{"formula": "MgAg6Zn5", "space_group": "Cmmm", "property": "electric field gradients and quadrupole couplings", "method": {"name": "r²SCAN", "program": "dft", "known_error": "In our tests on 74 crystals, 83 quadrupole couplings of various elements lay typically 10% from the measured ones, and within 25% four times in five, though small ones can be far off."}, "notes": ["The gradients are for atoms at rest. Vzz is the tensor's principal value of largest size. A coupling is the size of eQVzz/h, for the isotope's tabulated quadrupole moment Q (Stone, IAEA, INDC(NDS)-0833, 2021). A site's number counts its element's sites in the structure's order."], "caution": "Some of these results are doubtful; see the notes after them.", "values": {"sites": {"Mg": {"Vzz_1e21_V_per_m2": 0.07, "asymmetry": 0.1, "isotope": "25Mg", "quadrupole_coupling_size_MHz": 0.348, "highest_NQR_line_MHz": 0.104}, "Ag1": {"Vzz_1e21_V_per_m2": 1.27, "asymmetry": 0.35}, "Ag2": {"Vzz_1e21_V_per_m2": 1.3, "asymmetry": 0.38}, "Zn1": {"Vzz_1e21_V_per_m2": 0.89, "asymmetry": 0.61, "Vzz_axis": "along b", "isotope": "67Zn", "quadrupole_coupling_size_MHz": 2.63, "highest_NQR_line_MHz": 0.742}, "Zn2": {"Vzz_1e21_V_per_m2": 0.32, "asymmetry": 0.81, "Vzz_axis": "along c", "isotope": "67Zn", "quadrupole_coupling_size_MHz": 0.942, "highest_NQR_line_MHz": 0.257}, "Zn3": {"Vzz_1e21_V_per_m2": -0.4, "asymmetry": 0.25, "Vzz_axis": "along b", "isotope": "67Zn", "quadrupole_coupling_size_MHz": 1.17, "highest_NQR_line_MHz": 0.348}}}, "structure": {"cell": {"a": 4.444, "b": 13.312, "c": 6.429}, "sites": [["Mg", "2a", 0, 0, 0], ["Ag", "4l", 0, 0.5, 0.2581], ["Ag", "8n", 0, 0.1713, 0.2534], ["Zn", "2d", 0, 0, 0.5], ["Zn", "4i", 0, 0.3365, 0], ["Zn", "4j", 0, 0.3363, 0.5]], "relaxed_in": "r²SCAN", "starting_structure": "a calculated one from the Alexandria database"}, "ground_state": {"method": "r²SCAN", "program": "dft", "energy_above_hull_meV_per_atom": 16, "magnetic_order": "none"}, "notes_on_the_results": {"notes": ["At Zn1, a coarser mesh of k-points changes the gradient by 12%.", "At Zn2, a coarser mesh of k-points changes the gradient by 9%.", "At Zn3, a coarser mesh of k-points changes the gradient by 10%.", "At Mg, Ag1 and Ag2, a coarser mesh of k-points may change the gradient by up to a quarter, or by 0.04 × 10²¹ V/m² where it is small.", "Where the asymmetry is near 1, Vzz's sign and axis say little.", "The remaining notes are on the crystal's structure and ground state.", "The crystal's relaxation began in space group C2/m with 12 atoms in the primitive cell, and ended within 0.03 Å of the higher symmetry of space group Cmmm."]}, "run_times": {"this_property": ["r²SCAN single point with electric field gradients, 2 runs (12 atoms): 13 s (960 k-points) and 16 s (480 k-points) on 16 vCPUs."]}}